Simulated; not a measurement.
{"formula": "CdAl2B28", "space_group": "P1", "property": "orbital make-up of the electronic states", "method": {"name": "r²SCAN, with Löwdin's projections of the states", "program": "our DFT code", "known_error": "In our tests on 61 crystals, our DFT code and VASP agreed within 0.05 eV on a centre and 1 point on a share nine times in ten, but another choice of orbitals often changes a share by 10 to 60% of itself, and typically moves a centre by 0.1 eV, or by 0.3 for an early metal's d and 0.7 for a metal's p."}, "notes": ["Our DFT code projects the states on free atoms' orbitals, made orthogonal by Löwdin's method, and our own script averages over energy, so counts and shares are approximate.", "A shell's centre is the mean energy of the middle 80% of its filled states, over all its element's atoms, and its marks are the means around their 10% and 90% points. Its count includes its share of the bonds, so a formally empty shell has one too.", "In our tests against measurement (in arXiv:1505.05245 and arXiv:2007.11150), r²SCAN put the d states of Zn and Cd 1.6 to 3.2 eV too high.", "Energies are from the valence-band top, and states are counted down to −17 eV. A shell may have gaps between its marks, so its centre is a mean and needn't be a level. Weight in a distant band can pull a mark far out, and the centre too.", "The shares of the highest filled and the lowest empty state are means over any states that are degenerate with them. Those within 0.3 eV can differ, since a flatter band nearby can outweigh that state.", "The rest of the states lies in shells that aren't named, such as most elements' outer s, or in no orbital, as between the atoms. Most metals' empty p shells aren't projected on, so their neighbours' counts and shares take in part of that weight."], "structure": {"cell": {"a": 7.191, "b": 7.194, "c": 10.969, "alpha": 102.58, "beta": 101.27, "gamma": 111.39}, "sites": [["Cd", "1a", 0.0003, -0.0018, -0.0022], ["Cd", "1a", 0.1972, 0.4737, 0.2733], ["Al", "1a", 0.5546, 0.1791, 0.6173], ["Al", "1a", 0.5804, 0.4687, 0.8862], ["Al", "1a", 0.6136, 0.7639, 0.1507], ["Al", "1a", 0.9358, 0.5231, 0.5787], ["B", "1a", 0.1918, 0.0953, 0.2741], ["B", "1a", 0.1915, 0.2524, 0.4332], ["B", "1a", 0.1929, 0.5961, 0.774], ["B", "1a", 0.1945, 0.7539, 0.9315], ["B", "1a", 0.2122, 0.1089, 0.5481], ["B", "1a", 0.2147, 0.3574, 0.7979], ["B", "1a", 0.2169, 0.6091, 0.0483], ["B", "1a", 0.2214, 0.8632, 0.2993], ["B", "1a", 0.2301, 0.3684, 0.9654], ["B", "1a", 0.2349, 0.8722, 0.4669], ["B", "1a", 0.3511, 0.1117, 0.4235], ["B", "1a", 0.3476, 0.6083, 0.9269], ["B", "1a", 0.3614, 0.2745, 0.7083], ["B", "1a", 0.3624, 0.6746, 0.6779], ["B", "1a", 0.3653, 0.5193, 0.5247], ["B", "1a", 0.3635, 0.7767, 0.2095], ["B", "1a", 0.3671, 0.0175, 0.0238], ["B", "1a", 0.3682, 0.1774, 0.1827], ["B", "1a", 0.399, 0.2844, 0.0499], ["B", "1a", 0.4028, 0.7885, 0.5505], ["B", "1a", 0.5021, 0.0147, 0.1796], ["B", "1a", 0.5051, 0.5139, 0.6772], ["B", "1a", 0.5544, 0.1866, 0.9677], ["B", "1a", 0.5579, 0.4389, 0.2189], ["B", "1a", 0.5644, 0.6764, 0.3109], ["B", "1a", 0.5578, 0.9371, 0.7199], ["B", "1a", 0.5618, 0.6937, 0.4697], ["B", "1a", 0.5624, 0.1738, 0.8078], ["B", "1a", 0.6179, 0.7814, 0.9593], ["B", "1a", 0.6216, 0.5228, 0.5495], ["B", "1a", 0.6267, 0.2852, 0.4592], ["B", "1a", 0.6229, 0.7679, 0.7983], ["B", "1a", 0.624, 0.0206, 0.0496], ["B", "1a", 0.6271, 0.2687, 0.2996], ["B", "1a", 0.6783, 0.4419, 0.0918], ["B", "1a", 0.6843, 0.9468, 0.5901], ["B", "1a", 0.7817, 0.1711, 0.2187], ["B", "1a", 0.7858, 0.6779, 0.7182], ["B", "1a", 0.8204, 0.1876, 0.5568], ["B", "1a", 0.8168, 0.4393, 0.2443], ["B", "1a", 0.8156, 0.2797, 0.0852], ["B", "1a", 0.8192, 0.7855, 0.5884], ["B", "1a", 0.821, 0.6818, 0.0599], ["B", "1a", 0.8178, 0.9422, 0.7446], ["B", "1a", 0.8327, 0.8489, 0.3457], ["B", "1a", 0.8329, 0.3508, 0.8401], ["B", "1a", 0.9499, 0.0877, 0.3033], ["B", "1a", 0.9559, 0.5927, 0.8023], ["B", "1a", 0.9634, 0.0981, 0.4696], ["B", "1a", 0.9674, 0.3479, 0.7213], ["B", "1a", 0.9681, 0.5976, 0.969], ["B", "1a", 0.9702, 0.8499, 0.2232], ["B", "1a", 0.9895, 0.2055, 0.8357], ["B", "1a", 0.9921, 0.7063, 0.3371], ["B", "1a", 0.9891, 0.3634, 0.9924], ["B", "1a", 0.9948, 0.8595, 0.4946]], "relaxed_in": "r²SCAN", "starting_structure": "a guess, made by putting other elements into another crystal's structure, and relaxing or resizing it with learned potentials"}, "values": {"filled_shells": {"Cd 4d": {"electrons_per_atom": 9.9, "centre_eV": -9.14, "lower_mark_eV": -9.7, "upper_mark_eV": -7.7}, "Al 3p": {"electrons_per_atom": 1.3, "centre_eV": -7.69, "lower_mark_eV": -13.5, "upper_mark_eV": -2.5}, "B 2p": {"electrons_per_atom": 2.4, "centre_eV": -4.93, "lower_mark_eV": -11.3, "upper_mark_eV": -1.2}}, "shares_within_0.3_eV_of_the_valence_band_top_percent": {"B 2p": 92, "Al 3p": 1, "Cd 4d": 1, "the rest": 6}, "shares_within_0.3_eV_of_the_conduction_band_bottom_percent": {"B 2p": 48, "Al 3p": 14, "the rest": 37}, "shares_of_the_highest_filled_state_percent": {"B 2p": 94, "Al 3p": 2, "Cd 4d": 1, "the rest": 3}, "shares_of_the_lowest_empty_state_percent": {"B 2p": 50, "Al 3p": 13, "the rest": 37}}, "ground_state": {"method": "r²SCAN", "program": "our DFT code", "energy_above_hull_meV_per_atom": 0, "magnetic_order": "none"}, "notes_on_the_results": {"notes": ["The remaining notes are on the crystal's structure and ground state.", "At its size, the gap in r²SCAN is typically 20 to 40% too narrow, by our tests, and can be under half the real one."]}, "run_times": {"this_property": ["Our DFT code, r²SCAN single point with density of states (62 atoms, 75 k-points, 486-point k-mesh for the density of states): 15 min on 16 vCPUs (Intel Xeon)."]}}